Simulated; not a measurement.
{"formula": "SrGa2O4", "space_group": "P2_1/c", "property": "lattice thermal conductivity", "of": {"temperature_K": 300}, "method": {"name": "the phonons' Boltzmann equation with three-phonon, four-phonon and isotope scattering, and wave-like tunnelling between branches, on forces from r²SCAN", "program": "The DFT code, phono3py 4.13 and FourPhonon 1.3, with our own scripts for the force constants", "known_error": "In our test of r²SCAN near 300 K on 44 crystals that are bonded in three dimensions, it lay typically 13% above single crystals' measured values and 50% above polycrystals', and one in ten was off by a factor of 2."}, "notes": ["The crystal is taken as perfectly ordered, and any mixing of its elements on one kind of site, as in a solid solution, would usually lower the conductivity, and greatly if their masses differ widely.", "The conductivity is a mean over directions, for the perfect lattice as it is at 0 K, whether or not that survives to this temperature.", "The force constants were fitted to the forces in 70 randomly displaced supercells, with Born charges found by perturbation theory with r²SCAN.", "The strongest bonds set the cubic forces' share, which says little of a loosely held atom.", "The carriers' medians are weighted by the heat that each mode carries, and that of the free path needn't be the product of the other two. These medians follow whichever modes still carry the heat, so more scattering can raise them.", "Branches are counted from the lowest at each wavevector.", "The phonons' mesh has 75 wavevectors, and a listed mode's share of the heat is that of all its equivalent wavevectors together. The modes nearest Γ also stand for the longer waves that the mesh misses, so their shares, and those of the lowest frequencies, depend on the mesh. The four-phonon rates are sampled at random, so the lifetime and share of a mode that is scattered mostly that way can be far off.", "Tunnelling between branches is in the conductivity, and is left out of the shares of the heat and of the medians.", "An element's sites are numbered in the order in which the structure lists them.", "Wavevectors q are in the reciprocal axes of the conventional cell.", "The remaining notes are on the crystal's structure and ground state.", "The gap in r²SCAN is typically 20 to 30% too narrow, by our tests."], "values": {"conductivity_W_per_m_K": 1.5, "conductivity_by_axis_W_per_m_K": {"a": 1.5, "b": 1.6, "c": 1.5}, "principal_conductivities_W_per_m_K": [1.4, 1.6, 1.6], "isotopically_pure_conductivity_W_per_m_K": 1.5, "conductivity_in_100_nm_grains_W_per_m_K": 1.3, "conductivity_by_axis_within_one_100_nm_grain_W_per_m_K": {"a": 1.2, "b": 1.3, "c": 1.3}, "frequency_below_which_heat_is_carried_in_100_nm_grains_cm-1": {"50%": 46, "90%": 210}, "percent_of_heat_by_the_lowest_three_branches_in_100_nm_grains": 58, "lattice_thermal_diffusivity_mm2_per_s": 0.67, "isochoric_heat_capacity_MJ_per_m3_K": 2.27, "heat_carriers": {"median_free_path_nm": 16, "median_speed_km_per_s": 2.4, "median_lifetime_ps": 6.7, "percent_of_heat_capacity_that_carries_half_the_heat": 0.39}, "frequency_below_which_heat_is_carried_cm-1": {"50%": 37, "90%": 176}, "percent_of_heat_by_frequency_cm-1": {"0 to 50": 61, "50 to 100": 19, "100 to 150": 7, "150 to 200": 4, "200 to 250": 2, "250 to 300": 2, "over 300": 4}, "percent_of_heat_by_branch": {"1": 25, "2": 32, "3": 10, "4": 3, "5": 1, "6": 1, "7 to 168": 27}, "modes_that_carry_the_most_heat": [{"branch": 2, "at": "q = (1/5, 1/5, 0)", "equivalent_wavevectors": 4, "frequency_cm-1": 36, "speed_km_per_s": 2.6, "lifetime_ps": 17, "percent_of_heat": 6.0}, {"branch": 2, "at": "q = (1/5, 0, 0)", "equivalent_wavevectors": 2, "frequency_cm-1": 31, "speed_km_per_s": 2.7, "lifetime_ps": 24, "percent_of_heat": 5.6}, {"branch": 2, "at": "q = (1/5, 0, −1/3)", "equivalent_wavevectors": 2, "frequency_cm-1": 27, "speed_km_per_s": 2.7, "lifetime_ps": 27, "percent_of_heat": 5.5}, {"branch": 1, "at": "q = (1/5, 1/5, 0)", "equivalent_wavevectors": 4, "frequency_cm-1": 35, "speed_km_per_s": 2.6, "lifetime_ps": 14, "percent_of_heat": 5.0}, {"branch": 3, "at": "q = (0, 1/5, 0)", "equivalent_wavevectors": 2, "frequency_cm-1": 37, "speed_km_per_s": 5.7, "lifetime_ps": 10.0, "percent_of_heat": 4.9}, {"branch": 1, "at": "q = (1/5, 1/5, −1/3)", "equivalent_wavevectors": 4, "frequency_cm-1": 32, "speed_km_per_s": 2.7, "lifetime_ps": 14, "percent_of_heat": 4.5}, {"branch": 2, "at": "q = (0, 1/5, 0)", "equivalent_wavevectors": 2, "frequency_cm-1": 19, "speed_km_per_s": 3.0, "lifetime_ps": 28, "percent_of_heat": 3.7}, {"branch": 1, "at": "q = (0, 1/5, 0)", "equivalent_wavevectors": 2, "frequency_cm-1": 16, "speed_km_per_s": 2.4, "lifetime_ps": 36, "percent_of_heat": 3.3}], "heat_capacity_weighted_anharmonic_linewidth_percent_of_frequency": 2.9, "cubic_forces_at_classical_thermal_displacements_percent_of_harmonic": 17, "four_phonon_percent_of_heat_carrying_phonons_scattering": 18, "tunnelling_percent_of_conductivity": 35}, "structure": {"cell": {"a": 8.119, "b": 10.752, "c": 12.002, "beta": 131.05}, "sites": [["Sr", "4e", 0.2035, 0.1532, 0.1994], ["Sr", "4e", 0.2208, 0.6089, 0.2256], ["Ga", "4e", 0.1683, 0.1144, 0.905], ["Ga", "4e", 0.2585, 0.6142, 0.9296], ["Ga", "4e", 0.3486, 0.1371, 0.5677], ["Ga", "4e", 0.4025, 0.6348, 0.593], ["O", "4e", 0.0829, 0.5353, 0.7498], ["O", "4e", 0.1056, 0.2413, 0.4542], ["O", "4e", 0.1852, 0.7164, 0.4163], ["O", "4e", 0.2449, 0.5197, 0.0524], ["O", "4e", 0.3165, 0.0266, 0.0794], ["O", "4e", 0.3144, 0.1165, 0.8355], ["O", "4e", 0.4524, 0.135, 0.472], ["O", "4e", 0.4637, 0.7176, 0.7516]], "relaxed_in": "r²SCAN", "starting_structure": "a calculated one from the Materials Project"}, "ground_state": {"method": "r²SCAN", "program": "dft", "energy_above_hull_meV_per_atom": 0, "magnetic_order": "none"}, "notes_on_the_results": {"notes": ["The direction of the lowest principal value lies 11° from c.", "The conductivity would be 18% higher without four-phonon scattering, and unchanged in the relaxation-time approximation.", "Our own correction for the longest sound waves, which phono3py's mesh samples poorly, gives 13% of the conductivity.", "The grains' walls are taken to scatter every phonon. The conductivity in grains includes 0.53 W/(m K) of tunnelling, which was calculated again with the walls' scattering added to the modes' widths. The values by axis within one grain include tunnelling.", "Tunnelling isn't calculated again for the mean values without four-phonon scattering and with one isotope of each element, but is held at 0.53 W/(m K).", "By the fitted force constants, the lowest optical mode at Γ is 49 cm⁻¹, with 39% of its kinetic energy on Ga (14% on Ga3 and 11% on Ga2), 31% on O (14% on O4) and 30% on Sr (27% on Sr2); and the lowest mode of the waves that double the cell, at q = (0, 1/2, 0), is 36 cm⁻¹, moving the atoms mostly along a, with 46% of its kinetic energy on Ga (12% on Ga4 and 11% on Ga1), 30% on Sr (19% on Sr2 and 11% on Sr1) and 24% on O. Under 40 cm⁻¹ the fit can be off by tens of cm⁻¹, and can hide a weak instability. A mode can be low because its atoms are heavy, so these shares needn't show which atom is held most loosely.", "A separate calculation of its harmonic spectrum, by frozen waves, found no imaginary mode at its own wavevectors."]}, "run_times": {"this_property": ["Drawing of randomly displaced supercells: 9 s on 4 vCPUs (AMD EPYC).", "r²SCAN single point, 74 runs: from 13 s (168 atoms, 1 k-point) to 2.2 min (280 atoms, 4 k-points) on 16 vCPUs (AMD EPYC), summing to 48 min.", "r²SCAN DFPT permittivity and Born charges with their ground state (56 atoms, 16 k-points, further k-points of its own for the field's response): 1.8 min on 16 vCPUs (AMD EPYC).", "phono3py and FourPhonon, phonon Boltzmann transport with three-phonon scattering and randomly sampled four-phonon processes, after a fit of force constants to given forces (56 atoms, 75 three-phonon q-points): 32 min on 32 vCPUs (AMD EPYC).", "Together these used 30 vCPU-hours."]}}